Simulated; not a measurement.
{"property": "core-level binding energies and their shifts (XPS)", "surface": "Ru(0001), with a full layer of H in fcc hollows", "species": "Ta(NtBu)(NEt2)3 ((tert-butylimido)tris(diethylamido)tantalum), after a reaction on the surface. It has become C16H40N4Ta (with H from the slab, with no bond to the surface). Within the slab 3 Ru–H bonds opened.", "structure_from": "r²SCAN+rVV10 in our DFT code relaxed it, after a search with a learned potential. That search was for the whole adsorbate and met this product on the way, so other products may lie lower, and the barrier to it wasn't calculated. In that functional it lies at -1.80 eV from the clean slab and the free adsorbate.", "series": ["Core levels of the products of the adsorption of compounds of Ta on Ru(0001), with a full layer of H in fcc hollows, changing the ligands", "Core levels of the products of the adsorption of Ta(NtBu)(NEt2)3 on Ru(0001), changing how the surface is ended"], "slab": "The slab was cut from the bulk crystal, with 4 atomic layers. The lowest 2 are held at the bulk's places. Its pattern was then repeated in a wider cell. Here its cell has 100 Ru, 64 H, Ta, 16 C and 4 N in all, on 1.57 nm², which makes 0.63 of the added species per nm².", "definition": "A binding energy is the energy that takes one electron out of that atom's core shell, with the other electrons relaxed and the nuclei held, as in the main line of an X-ray photoelectron spectrum (XPS). It counts from the Fermi level. For a shift from a gas, the clean face's work function is added. A shift is this line less the other, so that a positive one is a higher binding energy. Its initial-state part is the change in the depth of the shell's Kohn–Sham level without a hole, and its final-state part is the rest, which is negative where the hole is better screened. Satellites, multiplets and vibrations are left out.", "method": "Plane-wave PAW DFT in VASP 6.6.1, in r²SCAN, RPBE and PBEsol, all on that one structure, with a cutoff of 450 eV, real-space projectors, Gaussian smearing of 0.15 eV, a shifted 3×3 mesh, and the Coulomb kernel cut off across the vacuum. The PAW files are Ru, H, Ta_pv, C and N_GW. Each energy is the difference of two self-consistent total energies, with and without the hole (ΔSCF). The hole is spherical and has no spin, and the rest of the core is frozen. The runs have no spin. The electron goes to the Fermi level. Our own classical correction, for a charge and its mirror image with the calculated dipole, takes out the repulsion of the hole's periodic images. Charges are Bader's, from critic2, and count the hole's own. They're only a rough guide to a shift, since a hole makes its atom's basin swell, and the border between two atoms of one element moves easily. So a species' gain of Bader electrons overstates what the hole draws from the slab, most of all where its atom is bonded to the surface. A bond here is a distance within about 0.4 Å of the sum of two covalent radii.", "scale": "The calculation gives only differences, so each functional is made to match one measured line of each element, which no shift depends on: Ta 4f7/2 at 21.6 eV from the Fermi level in tantalum (as given by the X-Ray Data Booklet); N 1s at 405.52 eV in NH3 gas (as given by Jana and Herbert, 2023); C 1s at 290.84 eV in CH4 gas (as given by Wang and Chong, 2025); Ru 3d5/2 at 280 eV from the Fermi level in ruthenium (as given by the X-Ray Data Booklet).", "known_errors": "Our lab check was on faces of metals, clean and with atoms or small molecules. r²SCAN missed 19 measured shifts of the substrate's own top atoms by 0.07 eV on average, or 20% of their mean size (RPBE by 0.06 eV and PBEsol by 0.06 eV), and by 0.1 at most, and had the right sign in 15 of the 15 of 0.2 eV or more. It missed 34 binding energies by 0.20 eV on average, or 0.05% (RPBE by 0.26 eV and PBEsol by 0.27 eV), and by 0.7 at most. In a change of those from one species or surface to another it missed by 0.29 eV, or 23% of the changes' mean size. That met our own marks. It had no case like this one, with such a species on this sort of substrate, so these values' errors may be larger. A transition metal's own line in a compound is less sure: r²SCAN missed 6 measured shifts of Ti, Cr, Fe and Co between gases by 0.45 eV on average, or 18% (HSE06 by 0.30 eV). The scale of Ta is set in a metallic crystal, and carries over to other materials less well. On such scales r²SCAN's binding energies of gases were off from measurements by -0.1 to +0.1 eV for Sn, -1.2 to -0.3 eV for Ti, -1.1 to -0.3 eV for Cr, +0.3 to +0.4 eV for Fe and +0.2 to +0.9 eV for Co (at most 0.3%), and no other element was tested. A distance between such a line and another element's has that error too, and shifts between like compounds should be surer. On the molecules by which we chose the PAW files, r²SCAN's shifts differed on average from those of all-electron PySCF, whose whole core relaxes, by 0.19 eV for Ta (6%; 3 molecules; 0.07 eV in the final-state part alone), 0.04 eV for N (1%; 8 molecules; 0.02 eV in the final-state part alone), 0.05 eV for C (1%; 10 molecules; 0.03 eV in the final-state part alone) and 0.34 eV for Ru (5%; 3 molecules; 0.07 eV in the final-state part alone). In tests on Al, Cu or Ru, a line moved by 0.02 eV on average and 0.07 at most with the holes twice as far apart, at the same coverage (6 holes, in PBEsol); by 0.01 eV on average and 0.02 at most with a finer k-mesh (6 holes, in PBEsol); by 0.04 eV on average and 0.14 at most with a cutoff of 600 eV and exact projectors (6 holes, in r²SCAN). At the top of a tall species the holes' distance moved one by 0.11 eV. No thicker slab of a metal was tested. No shift of a surface species from a free molecule was checked against measurements, and such a one also has the error of the face's vacuum level. The lines are for this coverage, and include the field of the species in the other cells. In three PBEsol tests outside metals, a quarter of the coverage moved a line by 0.14 to 0.37 eV, or 14 to 27% of the species' change to the vacuum level. A line also depends on its structure: bonds 0.02 Å shorter moved one molecule's Hf 4f by 0.22 eV.", "substrate": {"about": "Its own lines are of a hole in a supercell of 96 atoms of the bulk crystal, at the slab's calculated lattice. The scales' crystals have lattices of their own, so even a pure metal's line can differ a little from the one that sets its scale.", "binding_energy_eV": {"Ru 3d5/2": {"r²SCAN": 279.99, "RPBE": 280.0, "PBEsol": 279.99}}, "clean_face's_work_function_eV": {"r²SCAN": 5.0, "RPBE": 4.84, "PBEsol": 5.03}, "work_function_with_the_species_in_r²SCAN_eV": 3.18}, "lines": [{"line": "Ta 4f7/2", "atom": "Ta1", "which_is": "Ta in C16H40N4Ta (which has no bond to the surface), bonded to 4 N", "atoms_like_it_with_itself": 1, "bond_lengths_ang": {"N": [1.77, 1.95, 1.97, 2.22]}, "height_over_the_clean_face's_outermost_heavy_atom_ang": 4.9, "doubt": "The hole draws much of an electron from the slab, although its species has no bond to the surface. That state may be weak in a spectrum, whose main line would then lie higher.", "binding_energy_eV": {"r²SCAN": 24.9, "RPBE": 24.63, "PBEsol": 24.48}, "shifts": [{"from": "free Ta(NtBu)(NEt2)3's Ta bonded to 4 N", "eV": {"r²SCAN": 1.07, "RPBE": 0.99, "PBEsol": 1.06}, "initial-state_part_in_r²SCAN_eV": 2.46, "final-state_part_in_r²SCAN_eV": -1.39}], "in_r²SCAN": {"bader_charge_without_and_with_the_hole_e": [2.35, 2.02], "species'_gain_of_bader_electrons_with_the_hole": 0.73, "correction_for_the_hole's_images_already_included_eV": -0.05}}, {"line": "N 1s", "atom": "N2", "which_is": "N in C16H40N4Ta (which has no bond to the surface), bonded to H, 2 C and Ta", "atoms_like_it_with_itself": 1, "bond_lengths_ang": {"H": [1.04], "C": [1.5, 1.5], "Ta": [2.22]}, "height_over_the_clean_face's_outermost_heavy_atom_ang": 3.7, "doubt": "With a hole in every cell the work function is under 2 eV, so the species probably draws too many electrons. In one such test, putting the holes twice as far apart cut those by 30%, and the line by 0.11 eV.", "binding_energy_eV": {"r²SCAN": 400.8, "RPBE": 400.83, "PBEsol": 400.77}, "shifts": [{"from": "free Ta(NtBu)(NEt2)3's N bonded to 2 C and Ta", "eV": {"r²SCAN": 2.99, "RPBE": 2.92, "PBEsol": 2.81}, "initial-state_part_in_r²SCAN_eV": 3.99, "final-state_part_in_r²SCAN_eV": -1.0}], "in_r²SCAN": {"bader_charge_without_and_with_the_hole_e": [-1.23, -1.24], "species'_gain_of_bader_electrons_with_the_hole": 0.34, "correction_for_the_hole's_images_already_included_eV": -0.09}}, {"line": "C 1s", "atom": "C3", "which_is": "C in C16H40N4Ta (which has no bond to the surface), bonded to 2 H, N and C", "atoms_like_it_with_itself": 6, "bond_lengths_ang": {"H": [1.09, 1.1], "N": [1.46], "C": [1.52]}, "height_over_the_clean_face's_outermost_heavy_atom_ang": 6.3, "doubt": "With a hole in every cell the work function is under 2 eV, so the species probably draws too many electrons. In one such test, putting the holes twice as far apart cut those by 30%, and the line by 0.11 eV. The hole draws much of an electron from the slab, although its species has no bond to the surface. That state may be weak in a spectrum, whose main line would then lie higher.", "binding_energy_eV": {"r²SCAN": 287.04, "RPBE": 286.96, "PBEsol": 286.91}, "shifts": [{"from": "free Ta(NtBu)(NEt2)3's C bonded to 2 H, N and C (the mean of 6 such atoms, at 290.82 eV in r²SCAN, which lie from 290.63 to 291.03)", "eV": {"r²SCAN": 1.22, "RPBE": 1.06, "PBEsol": 1.11}, "initial-state_part_in_r²SCAN_eV": 1.91, "final-state_part_in_r²SCAN_eV": -0.69}], "in_r²SCAN": {"bader_charge_without_and_with_the_hole_e": [0.42, -0.76], "species'_gain_of_bader_electrons_with_the_hole": 0.48, "range_of_the_like_atoms'_initial-state_shifts_from_this_one_eV": [-0.4, 0.29], "correction_for_the_hole's_images_already_included_eV": -0.12}}, {"line": "N 1s", "atom": "N4", "which_is": "N in C16H40N4Ta (which has no bond to the surface), bonded to 2 C and Ta", "atoms_like_it_with_itself": 2, "bond_lengths_ang": {"C": [1.47, 1.47], "Ta": [1.97]}, "height_over_the_clean_face's_outermost_heavy_atom_ang": 4.5, "doubt": "With a hole in every cell the work function is under 2 eV, so the species probably draws too many electrons. In one such test, putting the holes twice as far apart cut those by 30%, and the line by 0.11 eV. The hole draws much of an electron from the slab, although its species has no bond to the surface. That state may be weak in a spectrum, whose main line would then lie higher.", "binding_energy_eV": {"r²SCAN": 398.81, "RPBE": 398.82, "PBEsol": 398.88}, "shifts": [{"from": "free Ta(NtBu)(NEt2)3's N bonded to 2 C and Ta", "eV": {"r²SCAN": 0.99, "RPBE": 0.92, "PBEsol": 0.92}, "initial-state_part_in_r²SCAN_eV": 2.23, "final-state_part_in_r²SCAN_eV": -1.24}], "in_r²SCAN": {"bader_charge_without_and_with_the_hole_e": [-1.27, -1.19], "species'_gain_of_bader_electrons_with_the_hole": 0.43, "range_of_the_like_atoms'_initial-state_shifts_from_this_one_eV": [0.0, 0.23], "correction_for_the_hole's_images_already_included_eV": -0.1}}, {"line": "N 1s", "atom": "N5", "which_is": "N in C16H40N4Ta (which has no bond to the surface), bonded to C and Ta", "atoms_like_it_with_itself": 1, "bond_lengths_ang": {"C": [1.44], "Ta": [1.77]}, "height_over_the_clean_face's_outermost_heavy_atom_ang": 6.5, "doubt": "With a hole in every cell the work function is under 2 eV, so the species probably draws too many electrons. In one such test, putting the holes twice as far apart cut those by 30%, and the line by 0.11 eV. The hole draws much of an electron from the slab, although its species has no bond to the surface. That state may be weak in a spectrum, whose main line would then lie higher.", "binding_energy_eV": {"r²SCAN": 397.96, "RPBE": 397.95, "PBEsol": 398.08}, "shifts": [{"from": "free Ta(NtBu)(NEt2)3's N bonded to C and Ta", "eV": {"r²SCAN": 1.4, "RPBE": 1.31, "PBEsol": 1.32}, "initial-state_part_in_r²SCAN_eV": 2.43, "final-state_part_in_r²SCAN_eV": -1.03}], "in_r²SCAN": {"bader_charge_without_and_with_the_hole_e": [-1.26, -1.16], "species'_gain_of_bader_electrons_with_the_hole": 0.56, "correction_for_the_hole's_images_already_included_eV": -0.15}}, {"line": "C 1s", "atom": "C6", "which_is": "C in C16H40N4Ta (which has no bond to the surface), bonded to N and 3 C", "atoms_like_it_with_itself": 1, "bond_lengths_ang": {"N": [1.44], "C": [1.53, 1.53, 1.53]}, "height_over_the_clean_face's_outermost_heavy_atom_ang": 7.8, "doubt": "With a hole in every cell the work function is under 2 eV, so the species probably draws too many electrons. In one such test, putting the holes twice as far apart cut those by 30%, and the line by 0.11 eV. The hole draws much of an electron from the slab, although its species has no bond to the surface. That state may be weak in a spectrum, whose main line would then lie higher.", "binding_energy_eV": {"r²SCAN": 287.58, "RPBE": 287.52, "PBEsol": 287.54}, "shifts": [{"from": "free Ta(NtBu)(NEt2)3's C bonded to N and 3 C", "eV": {"r²SCAN": 1.77, "RPBE": 1.63, "PBEsol": 1.63}, "initial-state_part_in_r²SCAN_eV": 2.18, "final-state_part_in_r²SCAN_eV": -0.41}], "in_r²SCAN": {"bader_charge_without_and_with_the_hole_e": [0.47, -0.66], "species'_gain_of_bader_electrons_with_the_hole": 0.51, "correction_for_the_hole's_images_already_included_eV": -0.22}}, {"line": "C 1s", "atom": "C7", "which_is": "C in C16H40N4Ta (which has no bond to the surface), bonded to 3 H and C", "atoms_like_it_with_itself": 9, "bond_lengths_ang": {"H": [1.09, 1.09, 1.09], "C": [1.51]}, "height_over_the_clean_face's_outermost_heavy_atom_ang": 3.9, "doubt": "With a hole in every cell the work function is under 2 eV, so the species probably draws too many electrons. In one such test, putting the holes twice as far apart cut those by 30%, and the line by 0.11 eV.", "binding_energy_eV": {"r²SCAN": 285.5, "RPBE": 285.54, "PBEsol": 285.37}, "shifts": [{"from": "free Ta(NtBu)(NEt2)3's C bonded to 3 H and C (the mean of 6 such atoms, at 290.05 eV in r²SCAN, which lie from 289.90 to 290.23)", "eV": {"r²SCAN": 0.46, "RPBE": 0.38, "PBEsol": 0.34}, "initial-state_part_in_r²SCAN_eV": 1.87, "final-state_part_in_r²SCAN_eV": -1.41}], "in_r²SCAN": {"bader_charge_without_and_with_the_hole_e": [0.05, -1.15], "species'_gain_of_bader_electrons_with_the_hole": 0.25, "range_of_the_like_atoms'_initial-state_shifts_from_this_one_eV": [-0.48, 0.24], "correction_for_the_hole's_images_already_included_eV": -0.11}}, {"line": "Ru 3d5/2", "atom": "Ru8", "which_is": "surface Ru bonded to 2 H and 9 Ru", "atoms_like_it_with_itself": 3, "bond_lengths_ang": {"H": [1.88, 1.9], "Ru": "2.59 to 2.72"}, "height_over_the_clean_face's_outermost_heavy_atom_ang": 0.0, "binding_energy_eV": {"r²SCAN": 279.71, "RPBE": 279.72, "PBEsol": 279.72}, "shifts": [{"from": "the substrate's own line", "eV": {"r²SCAN": -0.28, "RPBE": -0.27, "PBEsol": -0.27}, "initial-state_part_in_r²SCAN_eV": -0.2, "final-state_part_in_r²SCAN_eV": -0.08}], "in_r²SCAN": {"bader_charge_without_and_with_the_hole_e": [0.1, -0.2], "correction_for_the_hole's_images_already_included_eV": 0.0}}], "agreement_of_the_functionals": {"shifts_whose_sign_they_agree_on": 8, "shifts_whose_sign_they_disagree_on": 0, "their_mean_span": "0.11 eV, or 8% of the shifts' mean size"}, "clean_face's_top_atoms'_binding_energies_in_r²SCAN_eV": ["Ru bonded to 3 H and 9 Ru, 0.0 Å deep: 279.77", "Ru bonded to 12 Ru, 2.1 Å deep: 280.10"], "structure": {"about": "In Å, with z along the outward normal. The atoms with lines are numbered, and the rest of the species and the slab's nearest atoms follow.", "cell_ang": [[13.485, 0.0, 0.0], [-6.743, 11.678, 0.0], [0.0, 0.0, 27.0]], "atoms": ["Ta1 0.00 0.00 0.00", "N2 1.64 0.79 -1.27", "C3 0.58 -2.78 1.32", "N4 -1.81 0.62 -0.49", "N5 0.35 0.68 1.59", "C6 0.51 1.25 2.90", "C7 0.76 3.11 -1.05", "Ru8 -1.43 0.65 -4.97", "H 1.32 0.75 -2.26", "C 1.80 0.72 3.54", "C -0.70 0.86 3.76", "C 0.59 2.78 2.78", "H 1.76 -0.37 3.61", "H 1.93 1.13 4.54", "H 2.66 0.99 2.93", "H -0.61 1.28 4.76", "H -0.77 -0.22 3.84", "H -1.62 1.23 3.30", "H -0.32 3.18 2.34", "H 1.43 3.07 2.15", "H 0.73 3.23 3.77", "C 1.76 -3.70 1.05", "N 0.24 -1.93 0.18", "C -0.06 -2.64 -1.07", "C -1.24 -3.59 -0.99", "H 2.63 -3.13 0.72", "H 1.53 -4.45 0.30", "H 2.03 -4.23 1.97", "H 0.80 -2.12 2.15", "H -0.30 -3.38 1.61", "H 0.84 -3.18 -1.42", "H -0.24 -1.90 -1.87", "H -1.04 -4.42 -0.31", "H -1.45 -4.01 -1.97", "H -2.14 -3.07 -0.64", "C -3.91 -0.72 -0.82", "C -2.64 -0.15 -1.43", "C -2.52 1.74 0.13", "C -3.07 2.75 -0.87", "H -4.39 -1.39 -1.55", "H -4.63 0.06 -0.58", "H -3.69 -1.29 0.08", "H -2.89 0.48 -2.30", "H -2.04 -0.96 -1.85", "H -3.33 1.35 0.76", "H -1.82 2.24 0.81", "H -3.87 2.32 -1.48", "H -3.48 3.61 -0.34", "H -2.29 3.10 -1.54", "C 1.99 2.22 -1.03", "C 2.87 -0.09 -1.23", "C 3.48 -0.23 0.14", "H 1.06 4.15 -1.01", "H 0.11 2.90 -0.20", "H 0.19 2.97 -1.98", "H 2.49 2.28 -0.07", "H 2.70 2.53 -1.81", "H 2.57 -1.06 -1.63", "H 3.59 0.34 -1.94", "H 4.32 -0.92 0.06", "H 3.87 0.71 0.52", "H 2.78 -0.63 0.87", "H -1.43 2.21 -3.91", "H -0.06 -0.12 -3.90", "H 1.29 2.20 -3.92", "H 2.62 -0.11 -3.95", "H -1.41 -2.43 -3.93", "H -4.09 2.21 -3.92", "H -2.76 -4.79 -3.91", "H 3.99 2.22 -3.91", "H -0.06 4.56 -3.91", "H -0.05 -4.79 -3.91", "Ru -2.75 1.44 -7.06", "Ru -1.40 -0.90 -7.06", "H -4.10 -2.43 -3.91", "Ru -0.06 1.44 -7.06", "H 1.29 -2.45 -3.92", "Ru -4.08 0.65 -4.97", "Ru -2.76 -1.65 -4.98", "H 5.33 -0.12 -3.90", "Ru -2.75 2.98 -4.95", "Ru -0.08 -1.66 -4.94", "Ru 1.28 0.66 -4.94", "Ru -0.06 3.00 -4.95", "H -2.76 4.55 -3.92", "H -5.43 -0.12 -3.91"]}, "run_times": ["the ground state of a slab in VASP, in PBEsol and then RPBE and then r²SCAN (185 atoms): 4,473 s on 32 vCPUs (AMD EPYC).", "a core hole of a slab in VASP, in PBEsol and then RPBE and then r²SCAN, 8 runs (185 atoms): 4,247 to 7,405 s each on 32 vCPUs (AMD EPYC, Intel Xeon)."]}